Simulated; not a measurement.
{"formula": "AmSb3O9", "space_group": "Cmcm", "property": "Bader charges", "method": {"name": "r²SCAN, with Bader's analysis of the density", "program": "our DFT code", "known_error": "In our tests on over 100 crystals, our DFT code's and VASP's mean charges of an element differed by 0.01 e in the median, and by about 0.3 e at most, in perchlorates, where our DFT code's match a calculation with all the electrons."}, "notes": ["A Bader charge is not an oxidation state: in a salt it's usually smaller, and in an alloy it also counts how the atoms share the space.", "Our own script averages the atoms' charges, and gives any maximum of the density on a bond between two like atoms of a non-metal or metalloid to those atoms.", "The values leave out spin–orbit coupling.", "The remaining notes are on the crystal's structure and ground state.", "Nearly all the compounds of Am from which the hull is built are copies of like elements' compounds, so a missing competing phase is likelier than usual.", "A partly filled 5f shell has several states in r²SCAN, and a calculation can end in one that is up to 0.1 eV per atom above the lowest, with another gap and another ranking of the magnetic orders. In our tests against measurement, r²SCAN bound trivalent americium too weakly, by about 0.8 eV for each Am atom, and tetravalent by 0.4. So it can make americium divalent where it really isn't.", "The ground state's moments on americium are the spins alone, without the orbital moments that spin–orbit coupling brings. In trivalent americium, the usual kind, the orbital moment cancels the spin, so americium may really have no moment.", "r²SCAN puts the filled 5f levels of americium too high and the empty ones too low, so the real gap may be much wider than r²SCAN's, as it was by 1.5 to 2 eV in our tests of three dioxides.", "The ground state's two gaps alone don't show whether spin–orbit coupling has inverted the bands.", "With spin–orbit coupling a gap in r²SCAN is usually too narrow, unless the bands are inverted, so it needn't be nearer the real one than the gap without.", "r²SCAN can choose the wrong magnetic order, or give one to a crystal that really has none."], "caution": "The crystal's structure or ground state is in some doubt; see the notes after the results.", "structure": {"cell": {"a": 6.547, "b": 8.847, "c": 11.663}, "sites": [["Am", "4c", 0, 0.2571, 0.25], ["Sb", "4a", 0, 0, 0], ["Sb", "8f", 0, 0.3768, 0.5923], ["O", "4c", 0, 0.554, 0.25], ["O", "8f", 0, 0.1622, 0.6177], ["O", "8f", 0, 0.3957, 0.0751], ["O", "16h", 0.1951, 0.1147, 0.0996]], "relaxed_in": "r²SCAN", "starting_structure": "a guess, made by putting other elements into another crystal's structure, with its cell estimated from like compounds, by learned potentials and a fit to DFT's volumes"}, "values": {"mean_charges_e": {"Am": 2.25, "Sb": 3.11, "O": -1.29}, "mean_basin_volumes_Å3": {"Am": 20.0, "Sb": 8.9, "O": 13.6}}, "ground_state": {"method": "r²SCAN", "program": "our DFT code", "energy_above_hull_meV_per_atom": 0, "magnetic_order": "ferromagnetic", "kind_of_order_is_decided_in_this_method": false}, "notes_on_the_results": {"notes": ["The remaining notes are on the crystal's structure and ground state.", "The magnetic order is undecided, since the lowest states are too close to rank with confidence.", "The gap depends on the order: in r²SCAN and on the same k-points, another state, with opposed spins and no net moment, has a gap that is 0.07 eV wider."]}, "run_times": {"this_property": ["Our DFT code, r²SCAN single point with Bader charges (26 atoms, 144 k-points, spin-polarised): 49 s on 16 vCPUs (Intel Xeon)."]}}